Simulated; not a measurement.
{"formula": "BeSnP2", "space_group": "I-42d", "property": "point defect", "of": {"defect": "Sn on Be's site"}, "method": {"name": "DD-RSH-CAM supercell at one k-point, with the atoms held where r²SCAN left them after a search in PBEsol, and corrected for its size", "program": "VASP 6.6.1, with our DFT code for the band gap and the permittivities, and pydefect 0.10.1 for the correction", "known_error": "This sort of defect wasn't checked systematically, but donors' levels deeper than 0.1 eV were 0.4 eV from measured ones on average, and anion vacancies' 0.2 eV."}, "notes": ["Charges from +2 to 0 were calculated, in a supercell of 48 atoms whose images lie 10.1 Å apart. There, at one mean-value k-point, away from Γ, VASP relaxed eight defect structures with PBEsol, and then, with r²SCAN, the best at each charge that the defect held. A relaxation stops, often at its first step in the second functional, once it is predicted to gain under 4 meV more in the first or 8 meV in the second, and that gain is counted. One that runs out of steps may have up to 50 meV left. The size correction (after Kumagai and Oba) uses a static permittivity of 11.7 to 11.8 by axis.", "Only the nearest neighbours are listed, so longer bonds may be left out.", "A shallow level's depth isn't the hybrid's own, since the model takes its mass and permittivity from the study in r²SCAN.", "The remaining notes are on the crystal's structure and ground state.", "The gap in r²SCAN is typically 20 to 30% too narrow, by our tests."], "caution": "Some of these results are doubtful; see the notes after them.", "structure": {"cell": {"a": 5.408, "c": 10.874}, "sites": [["Be", "4a", 0, 0, 0], ["Sn", "4b", 0, 0, 0.5], ["P", "8d", 0.1986, 0.25, 0.125]], "relaxed_in": "r²SCAN", "starting_structure": "a calculated one from the Materials Project"}, "values": {"host_band_gap_eV": 1.7, "stable_charges": [2, 1, 0], "further_charges_may_be_stable": true, "transition_levels": [{"charges": "+2/+1", "above_valence_band_eV": 1.56, "below_conduction_band_eV": 0.14, "kind": "shallow donor"}, {"charges": "+1/0", "above_valence_band_eV": 1.66, "below_conduction_band_eV": 0.04, "kind": "shallow donor"}]}, "ground_state": {"method": "r²SCAN", "program": "our DFT code", "energy_above_hull_meV_per_atom": 5, "magnetic_order": "none"}, "notes_on_the_results": {"notes": ["VASP then ran DD-RSH-CAM on two of the defect's structures and on the perfect cell, with the atoms held. Those are the states that were stable in r²SCAN or might become so, and the hybrid hasn't tested any other charge. The valence-band top is the perfect cell's highest level, moved by r²SCAN's step from its k-point to the true top, and the gap of 1.7 eV is DD-RSH-CAM's by our DFT code. These values leave out spin–orbit coupling, which narrows the ground state's gap by 0.03 eV. DD-RSH-CAM's share of exact exchange falls from 100% at short range to 10% at long range, which is the inverse of the crystal's electronic permittivity, and is half way between at 0.4 Å.", "As the Fermi level rises through the gap, the defect's charge goes from +2 to +1, then 0. (+2/+1) is shallow: no deeper state of its electron was found, and a hydrogen-like model with a calculated band mass of 0.35 free-electron masses binds it by roughly 0.14 eV. (+1/0) is shallow: no deeper state of its electron was found, and a hydrogen-like model with a calculated band mass of 0.35 free-electron masses binds it by roughly 0.035 eV. No negative state was found to be stable in the gap.", "Counting from the valence-band top, the study from r²SCAN's energies, in HSE06's gap of 1.6 eV, has (+2/+1) shallow, about 0.14 eV from the conduction-band bottom by a hydrogen-like model; (+1/0) shallow, about 0.035 eV from the conduction-band bottom by a hydrogen-like model.", "At a charge of +2, it has 4 P at 2.48 Å, where Be had 4 P at 2.20 Å.", "In DD-RSH-CAM some of the charge is in a band at a charge of +1, so that state is left out.", "No run was made at a negative charge, since the search stops where PBEsol shows no level of the defect's own for more electrons, so such a state isn't ruled out.", "These further numbers aren't settled. A state at a charge of +1 isn't counted, since some of the charge is in a band. If it is counted, then by DD-RSH-CAM's own states, at +2 and +1, (+2/+1) lies 0.62 eV below the conduction-band bottom. The energy of so spread an electron depends on the cell. At its one k-point, the perfect crystal's lowest empty level lies 0.09 eV above the conduction-band bottom, and the electron gains up to 0.19 eV by exchange with itself."]}, "run_times": {"this_property": ["Our DFT code, r²SCAN DFPT permittivity and Born charges with their ground state (8 atoms, 147 k-points, 8×8×8 k-mesh for the density and further k-points of its own for the field's response): 21 s on 16 vCPUs (AMD EPYC).", "Our DFT code, RPA@r²SCAN dielectric matrix at one q-point with its ground state (8 atoms, 4 k-points, 663 empty bands, 150 eV screening cutoff): 6 s on 16 vCPUs (AMD EPYC).", "Our DFT code, DD-RSH-CAM single point (8 atoms, 5×5×5 k-mesh): 25 s on 16 vCPUs (Intel Xeon).", "Our DFT code, DD-RSH-CAM's screened stand-in single point with band energies (8 atoms, 5×5×5 k-mesh, bands at 3 k-points): 56 s on 16 vCPUs (AMD EPYC).", "Our DFT code, r²SCAN single point (8 atoms, 75 k-points): 6 s on 4 vCPUs (Intel Xeon Platinum 8488C).", "Our DFT code, HSE06 single point with band energies (8 atoms, 5×5×5 k-mesh, bands at 3 k-points): 62 s on 16 vCPUs (AMD EPYC).", "Our DFT code, r²SCAN single point with band energies (8 atoms, 147 k-points, bands at 4 k-points): 7 s on 4 vCPUs (AMD EPYC).", "Our DFT code, r²SCAN DFPT Γ-point phonons, permittivity and Born charges with their ground state (8 atoms, 147 k-points, 8×8×8 k-mesh for the density and further k-points of its own for the field's response): 29 s on 16 vCPUs (AMD EPYC).", "pydefect, finite-size charge corrections, 7 runs: 2 to 3 s each on 4 vCPUs, summing to 15 s.", "Its runs, timed or not, include those on the perfect crystal, and the semilocal search for the defect's structures."]}}